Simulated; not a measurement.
{"material": "amorphous TiO₂", "defect": "interstitial B", "method": "These results are calculated by density functional theory, in the hybrid HSE06 unless a key names another functional. The film is modelled by 6 periodic cells, with no surface, which were chosen from 8 for a low energy and a wide gap. First the learned potential PET-MAD-S 1.6 quenched them from the melt at about 50 K/ps, with springs to keep hot anions from pairing. r²SCAN then aged each by keeping whichever of over 100 local disturbances lowered it, and r²SCAN+rVV10 relaxed it to zero stress. Plain r²SCAN then relaxed its atoms once more. Each site is a random hollow of a cell. The film only relaxes about the defect, and isn't melted or annealed with it, so an impurity that was there during growth may be bonded otherwise. The search can move the defect by a bond or more, and to another place at each charge. Our plane-wave PAW DFT code relaxed each charge at fixed volume and spin, first in r²SCAN (500 eV) from distorted starts and from the neighbouring charges' structures, and then in HSE06 (450 eV) from the best of those, at Γ. Spin–orbit coupling and zero-point motion are left out. Charged cells have Kumagai and Oba's correction, and vertical levels that of Gake et al., both in our own code, with the film's dielectric constants from perturbation theory in r²SCAN, at Γ in one to three of its cells.", "known_error": "In our tests, mostly on vacancies, H and main-group guests in oxides and nitrides, a site's thermodynamic level in HSE06 moved by 0.05 eV in VASP at the same structures (root mean square), by 0.2 in a cell four times as large, and by 0.2 with 60% more starts, which moved a mean of six sites by 0.1. Most hardly moved, and a few by 1 eV or more. Those starts moved HSE06's vertical levels by 0.4 eV, and formation energies in both HSE06 and r²SCAN by 0.2, apart from two sites in Si₃N₄. Where we compared them, HSE06's gaps of such cells lay from about 1.5 eV under measured ones (SiO₂ and AlN) to about 1 over (Nb₂O₅), so whether a level near an edge is in a real film's gap isn't settled.", "check_against_measurements": "In HSE06, eleven vertical levels in amorphous oxides were 0.9 eV from measured absorption, photoemission and detrapping energies (root mean square), which misses our bar of 0.6, though an absorption also has the attraction that these leave out. The error in a change was 1.2 eV, against 2.1 for predicting none. HSE06's thermodynamic levels in two silicate glasses failed against redox potentials in melts: under 80% of pairs were in order, and changes were worse than predicting none. A melt compensates each charge and these cells don't, and the errors follow the defect's charge, by about 1 eV for each unit.", "definitions": "A level is the Fermi level at which two relaxed charges are equal in energy, whatever barrier lies between them. A vertical level keeps the atoms of its first charge, and has no attraction between electron and hole. Each method's edges are its own highest filled and lowest empty levels of the same cell with nothing added. They can be tail states, and they and the film's own traps can lie on the miscoordinated atoms that a fast quench leaves. U is the level at which a charge gains an electron less that at which it loses one. It is given only at sites where every carrier is on or beside the defect, and the spin on the B changes in both steps with no bond between anions made or broken, so its mean needn't be the difference of the mean levels. A carrier counts as spread if under about half of it lies in a sphere of 15 atoms' volume. So small a cell can't hold a shallow, hydrogen-like state. A state with no unpaired electron is spin-restricted. Each method has its own state of each charge, which is the lowest that it found, except that one with a spread carrier has to be 0.7 eV lower to count, and one with a carrier trapped elsewhere 0.5 eV. Charges that weren't tried can be lower, as the film itself can trap further carriers. A bond is any contact within 0.45 Å of the covalent radii's sum that no third atom bridges at over 80°. Formation energies have the Fermi level at the method's own valence edge, and exchange atoms with α-rhombohedral B. They leave out what the glass itself gained, where undoing the defect shows a gain. If the B held all the change, its formal valence would be the charge. An atom's spin or share is that in its Voronoi cell.", "charges_tried": ["+3", "+2", "+1"], "site": "2 of 6", "place_angstrom": [9.28, 3.61, 8.56], "the_host_cells_atoms_by_number_of_bonds_in_r2scan": {"O": {"2": 16, "3": 46, "4": 10}, "Ti": {"5": 8, "6": 26, "7": 2}}, "structure_before_relaxing_made_from_the_r2scan_host": {"lattice_angstrom": [[10.793, -0.065, -0.27], [-0.067, 10.968, -0.284], [-0.276, -0.288, 10.715]], "positions_angstrom": {"O1": [7.68, 6.9, 1.8], "O2": [7.91, 8.21, 5.47], "O3": [10.62, 1.47, -0.19], "O4": [2.48, 8.18, 9.56], "O5": [7.06, 0.1, 5.81], "O6": [9.34, 9.24, 10.44], "O7": [0.48, 2.34, 2.52], "O8": [8.64, 2.74, 4.87], "O9": [9.69, 10.28, 5.7], "O10": [10.11, 0.92, 4.14], "O11": [2.57, 9.88, 7.36], "O12": [8.84, 8.46, 7.78], "O13": [8.07, 4.98, 10.7], "O14": [4.33, 8.24, 6.93], "O15": [4.32, 9.82, 9.29], "O16": [4.97, 2.05, 4.67], "O17": [9.86, 8.01, 3.84], "O18": [8.25, 10.81, 8.24], "O19": [2.88, 0.3, 4.16], "O20": [3.62, 3.24, 7.32], "O21": [2.43, 6.11, 8.13], "O22": [8.29, 9.58, 2.93], "O23": [10.29, 6.23, 5.7], "O24": [3.7, 8.66, 4.06], "O25": [3.19, 6.56, 1.28], "O26": [7.42, 1.4, 3.32], "O27": [0.3, 3.58, 5.52], "O28": [8.16, 3.48, 1.76], "O29": [2.38, 2.29, 10.95], "O30": [8.43, 4.74, 6.47], "O31": [6.6, 2.62, 6.76], "O32": [1.12, 6.57, 0.01], "O33": [5.7, 4.17, 8.3], "O34": [7.05, 7.51, 9.61], "O35": [1.03, 5.68, 3.93], "O36": [1.36, 1.11, 6.26], "O37": [6.39, 9.19, 7.71], "O38": [5.96, 7.65, 3.84], "O39": [5.81, 10.2, 2.46], "O40": [5.01, 2.38, 9.98], "O41": [9.69, 2.17, 7.36], "O42": [9.18, 0.67, 1.75], "O43": [7.97, 2.4, 9.58], "O44": [7.0, 10.34, -0.1], "O45": [4.77, 6.48, 9.31], "O46": [5.75, 0.61, 8.55], "O47": [2.72, 3.16, 4.46], "O48": [0.59, 8.34, 7.14], "O49": [8.39, 5.83, 3.86], "O50": [1.73, 4.38, 1.92], "O51": [5.93, 4.85, 0.42], "O52": [4.22, 0.58, 0.74], "O53": [0.42, 10.17, 2.49], "O54": [2.4, 7.18, 5.72], "O55": [1.58, -0.3, 0.36], "O56": [0.13, 0.1, 8.54], "O57": [4.55, 3.57, 2.22], "O58": [5.46, 7.79, 1.02], "O59": [10.3, 5.99, 1.4], "O60": [1.02, 9.45, 4.84], "O61": [9.71, 6.04, 8.53], "O62": [3.93, 5.65, 4.1], "O63": [3.25, 9.34, 1.69], "O64": [4.84, 5.87, 6.65], "O65": [3.21, 4.57, 9.9], "O66": [4.19, 0.79, 6.79], "O67": [9.92, 4.03, 3.16], "O68": [1.45, 7.81, 3.03], "O69": [10.62, 3.69, 10.07], "O70": [6.11, 4.32, 4.86], "O71": [7.11, 6.44, 7.26], "O72": [6.73, 1.64, 0.95], "Ti73": [6.8, 1.71, 5.08], "Ti74": [9.37, 1.26, 8.88], "Ti75": [3.12, 1.49, 5.43], "Ti76": [2.88, 6.72, -0.52], "Ti77": [1.0, 2.9, 0.78], "Ti78": [0.69, 7.38, 4.84], "Ti79": [9.46, 4.66, 4.98], "Ti80": [4.55, 10.14, 7.52], "Ti81": [5.34, 11.38, 10.14], "Ti82": [0.75, 10.3, 6.89], "Ti83": [3.88, 4.9, 8.06], "Ti84": [4.17, 7.09, 5.09], "Ti85": [10.0, 9.93, 3.7], "Ti86": [7.85, 7.73, 3.62], "Ti87": [5.73, 7.37, 8.01], "Ti88": [4.15, 3.65, 0.41], "Ti89": [9.19, 2.19, 3.0], "Ti90": [4.51, 3.84, 3.96], "Ti91": [1.5, 6.31, 1.97], "Ti92": [8.02, 9.75, 6.44], "Ti93": [6.54, 4.63, 6.6], "Ti94": [3.15, 10.07, -0.01], "Ti95": [9.02, 6.75, 7.08], "Ti96": [10.62, 10.78, 0.53], "Ti97": [1.13, 3.84, 3.64], "Ti98": [7.22, 3.37, 0.14], "Ti99": [9.9, 5.3, 10.18], "Ti100": [4.94, 8.68, 2.54], "Ti101": [7.38, 0.04, 2.01], "Ti102": [5.18, 2.3, 7.91], "Ti103": [2.29, 7.95, 7.55], "Ti104": [6.54, 6.63, 0.21], "Ti105": [10.45, 1.89, 5.76], "Ti106": [2.18, 9.62, 3.31], "Ti107": [7.88, 9.18, 9.34], "Ti108": [8.73, 5.3, 2.02], "B109": [9.28, 3.61, 8.56]}}, "gap_in_hse06_ev": 4.27, "gap_in_r2scan_ev": 3.01, "levels": [{"charges": "+3/+2", "above_valence_edge_in_hse06_ev": 3.19, "below_conduction_edge_in_hse06_ev": 1.08, "above_valence_edge_in_r2scan_ev": 2.65, "notes_on_hse06": ["Here a carrier lies mainly on the film's atoms beyond the defect's first neighbours at charge +2, in a trap that the film has anyway or that the defect made."]}, {"charges": "+2/+1", "above_valence_edge_in_hse06_ev": 3.51, "below_conduction_edge_in_hse06_ev": 0.76, "above_valence_edge_in_r2scan_ev": 2.92, "notes_on_hse06": ["Here a carrier lies mainly on the film's atoms beyond the defect's first neighbours at charge +2 and +1, in a trap that the film has anyway or that the defect made."]}], "states_in_hse06": [{"charge": "+3", "unpaired_electrons": 0, "lowest_of_the_charges_tried_at_fermi_levels": "below 3.19 eV", "formation_energy_in_r2scan_ev": -9.33, "correction_included_in_hse06_ev": 0.55, "bonds_of_the_added_B": "O at 1.36, O at 1.37, O at 1.39 Å", "unpaired_electrons_tried_in_either_method": [0], "starts": {"HSE06": 1, "r²SCAN": 8}, "largest_force_ev_per_angstrom": 0.033, "relaxed_positions_of_atoms_that_moved_over_0.15_angstrom": {"O2": [7.61, 8.49, 5.33], "O4": [2.7, 8.22, 9.77], "O7": [0.33, 2.37, 2.56], "O8": [8.29, 2.85, 4.57], "O10": [9.9, 0.92, 4.08], "O13": [8.29, 5.22, 10.68], "O14": [4.31, 8.22, 7.08], "O15": [4.17, 10.13, 9.25], "O16": [4.88, 2.04, 4.55], "O17": [9.79, 7.99, 4.08], "O20": [3.53, 3.38, 7.38], "O21": [2.53, 6.17, 8.34], "O23": [10.09, 6.08, 5.78], "O25": [3.33, 6.68, 1.75], "O26": [7.22, 1.27, 3.06], "O27": [0.08, 3.4, 5.48], "O28": [8.38, 3.57, 1.53], "O29": [2.34, 2.3, 11.16], "O30": [8.45, 4.21, 6.79], "O31": [6.43, 2.6, 6.63], "O32": [1.45, 6.61, 0.26], "O35": [1.0, 5.63, 4.12], "O36": [1.36, 1.0, 6.13], "O38": [5.84, 7.35, 3.81], "O39": [5.88, 9.67, 2.38], "O40": [4.52, 2.22, 9.75], "O41": [9.56, 2.15, 7.21], "O43": [8.37, 2.96, 8.93], "O45": [4.97, 6.44, 9.22], "O50": [1.69, 4.38, 2.07], "O51": [6.19, 4.81, 0.22], "O52": [4.54, 0.58, 0.94], "O54": [2.34, 7.17, 5.88], "O55": [1.66, -0.15, 0.52], "O56": [0.22, 0.23, 8.44], "O57": [4.64, 3.69, 2.19], "O58": [5.24, 7.56, 0.76], "O59": [10.38, 6.12, 1.52], "O61": [9.9, 6.18, 8.66], "O62": [3.74, 5.58, 4.26], "O65": [3.37, 4.71, 10.15], "O68": [1.35, 7.77, 3.22], "O69": [10.73, 3.83, 10.18], "O71": [7.3, 6.36, 7.13], "O72": [7.03, 2.06, 0.12], "Ti73": [6.71, 1.76, 4.92], "Ti74": [9.66, 1.08, 8.85], "Ti75": [3.14, 1.42, 5.29], "Ti76": [3.38, 6.9, -0.14], "Ti78": [0.62, 7.27, 4.97], "Ti79": [9.3, 4.53, 4.92], "Ti81": [5.41, 11.51, 10.06], "Ti82": [0.8, 10.1, 6.83], "Ti83": [3.9, 4.93, 8.21], "Ti84": [4.06, 7.0, 5.19], "Ti85": [10.02, 9.82, 3.82], "Ti86": [7.7, 7.66, 3.66], "Ti87": [5.87, 7.35, 7.91], "Ti89": [9.02, 2.17, 2.81], "Ti91": [1.6, 6.29, 2.17], "Ti92": [7.88, 9.85, 6.41], "Ti94": [3.24, 10.25, 0.12], "Ti95": [9.16, 6.87, 7.25], "Ti98": [7.6, 3.71, -0.18], "Ti99": [10.25, 5.52, 10.3], "Ti100": [4.82, 8.27, 2.49], "Ti101": [7.41, -0.31, 2.13], "Ti102": [5.02, 2.26, 7.86], "Ti103": [2.34, 7.89, 7.73], "Ti104": [6.68, 6.64, 0.1], "Ti105": [10.51, 1.59, 5.64], "B109": [8.73, 3.17, 7.64]}}, {"charge": "+2", "unpaired_electrons": 1, "carriers": "some trapped elsewhere in the film", "lowest_of_the_charges_tried_at_fermi_levels": "above 3.19 eV and below 3.51 eV", "formation_energy_in_r2scan_ev": -6.68, "correction_included_in_hse06_ev": 0.29, "bonds_of_the_added_B": "O at 1.36, O at 1.36, O at 1.39 Å", "atoms_with_most_spin": [{"atom": "Ti79", "spin": 0.83, "from_the_added_atom_angstrom": 3.1, "bonds": "O at 1.93, O at 1.96, O at 2.07, O at 2.10, O at 2.12, O at 2.12 Å"}], "unpaired_electrons_tried_in_either_method": [1], "starts": {"HSE06": 2, "r²SCAN": 20}, "largest_force_ev_per_angstrom": 0.034, "relaxed_positions_of_atoms_that_moved_over_0.15_angstrom": {"O2": [7.58, 8.5, 5.33], "O4": [2.69, 8.21, 9.77], "O7": [0.32, 2.36, 2.58], "O8": [8.31, 2.75, 4.62], "O10": [9.92, 0.88, 4.08], "O13": [8.26, 5.21, 10.69], "O15": [4.17, 10.12, 9.25], "O16": [4.87, 2.03, 4.55], "O17": [9.78, 8.0, 4.09], "O20": [3.53, 3.39, 7.38], "O21": [2.54, 6.16, 8.32], "O22": [8.38, 9.48, 2.86], "O23": [10.1, 6.16, 5.85], "O25": [3.3, 6.67, 1.77], "O26": [7.2, 1.25, 3.06], "O27": [0.14, 3.31, 5.49], "O28": [8.32, 3.57, 1.57], "O29": [2.34, 2.32, 11.17], "O30": [8.45, 4.21, 6.91], "O31": [6.42, 2.58, 6.62], "O32": [1.43, 6.61, 0.28], "O35": [0.94, 5.63, 4.16], "O36": [1.35, 0.97, 6.15], "O38": [5.79, 7.32, 3.82], "O39": [5.9, 9.63, 2.37], "O40": [4.51, 2.22, 9.75], "O43": [8.37, 2.9, 8.99], "O45": [4.99, 6.43, 9.2], "O49": [8.24, 5.9, 3.85], "O50": [1.66, 4.39, 2.11], "O51": [6.16, 4.8, 0.22], "O52": [4.51, 0.56, 0.94], "O54": [2.36, 7.18, 5.87], "O55": [1.65, -0.16, 0.52], "O56": [0.23, 0.2, 8.47], "O58": [5.2, 7.54, 0.74], "O59": [10.35, 6.12, 1.55], "O61": [9.9, 6.2, 8.71], "O62": [3.72, 5.56, 4.26], "O65": [3.36, 4.72, 10.15], "O68": [1.35, 7.77, 3.25], "O69": [10.72, 3.83, 10.21], "O71": [7.3, 6.36, 7.11], "O72": [6.99, 2.05, 0.16], "Ti73": [6.72, 1.74, 4.92], "Ti74": [9.66, 1.06, 8.88], "Ti75": [3.12, 1.42, 5.29], "Ti76": [3.33, 6.89, -0.12], "Ti77": [0.97, 2.98, 0.92], "Ti78": [0.61, 7.3, 5.02], "Ti79": [9.32, 4.57, 5.01], "Ti81": [5.38, 11.51, 10.07], "Ti82": [0.81, 10.13, 6.84], "Ti85": [10.03, 9.83, 3.81], "Ti86": [7.68, 7.65, 3.64], "Ti87": [5.88, 7.35, 7.89], "Ti89": [9.03, 2.19, 2.87], "Ti91": [1.57, 6.29, 2.21], "Ti92": [7.89, 9.84, 6.41], "Ti94": [3.22, 10.23, 0.11], "Ti95": [9.15, 6.87, 7.29], "Ti97": [0.99, 3.81, 3.78], "Ti98": [7.58, 3.69, -0.14], "Ti99": [10.22, 5.51, 10.34], "Ti100": [4.81, 8.26, 2.48], "Ti101": [7.43, -0.3, 2.12], "Ti102": [5.02, 2.26, 7.85], "Ti103": [2.36, 7.89, 7.7], "Ti104": [6.66, 6.63, 0.09], "Ti105": [10.48, 1.57, 5.66], "B109": [8.74, 3.16, 7.71]}}, {"charge": "+1", "unpaired_electrons": 2, "carriers": "some trapped elsewhere in the film", "lowest_of_the_charges_tried_at_fermi_levels": "above 3.51 eV", "formation_energy_in_r2scan_ev": -3.76, "correction_included_in_hse06_ev": 0.17, "bonds_of_the_added_B": "O at 1.35, O at 1.36, O at 1.39 Å", "atoms_with_most_spin": [{"atom": "Ti89", "spin": 0.86, "from_the_added_atom_angstrom": 5.0, "bonds": "O at 2.04, O at 2.05, O at 2.07, O at 2.08, O at 2.14, O at 2.17, O at 2.19 Å"}, {"atom": "Ti79", "spin": 0.83, "from_the_added_atom_angstrom": 3.1, "bonds": "O at 1.92, O at 1.97, O at 2.07, O at 2.10, O at 2.10, O at 2.14 Å"}], "other_minima": [{"uncorrected_energy_over_this_in_hse06_ev": 0.12, "unpaired_electrons": 2}, {"uncorrected_energy_over_this_in_hse06_ev": 0.45, "unpaired_electrons": 0}], "unpaired_electrons_tried_in_either_method": [0, 2], "starts": {"HSE06": 3, "r²SCAN": 31}, "largest_force_ev_per_angstrom": 0.035, "relaxed_positions_of_atoms_that_moved_over_0.15_angstrom": {"O1": [7.54, 6.97, 1.75], "O2": [7.55, 8.5, 5.33], "O4": [2.69, 8.23, 9.76], "O8": [8.33, 2.73, 4.68], "O10": [9.93, 0.8, 4.07], "O13": [8.26, 5.24, 10.66], "O15": [4.17, 10.14, 9.24], "O16": [4.86, 2.04, 4.57], "O17": [9.79, 7.99, 4.12], "O20": [3.53, 3.39, 7.38], "O21": [2.54, 6.18, 8.32], "O22": [8.39, 9.44, 2.88], "O23": [10.11, 6.13, 5.84], "O25": [3.3, 6.68, 1.76], "O26": [7.14, 1.17, 3.08], "O27": [0.14, 3.33, 5.47], "O28": [8.27, 3.65, 1.57], "O29": [2.36, 2.34, 11.16], "O30": [8.45, 4.21, 6.92], "O31": [6.41, 2.59, 6.62], "O32": [1.43, 6.62, 0.26], "O35": [0.98, 5.66, 4.14], "O36": [1.32, 0.99, 6.15], "O38": [5.77, 7.3, 3.83], "O39": [5.93, 9.55, 2.35], "O40": [4.53, 2.23, 9.75], "O42": [9.14, 0.53, 1.68], "O43": [8.38, 2.89, 8.99], "O45": [4.99, 6.44, 9.17], "O49": [8.22, 5.93, 3.85], "O50": [1.66, 4.41, 2.09], "O51": [6.14, 4.81, 0.2], "O52": [4.55, 0.57, 0.94], "O54": [2.37, 7.19, 5.87], "O55": [1.68, -0.14, 0.51], "O56": [0.24, 0.2, 8.49], "O58": [5.18, 7.53, 0.71], "O59": [10.35, 6.17, 1.52], "O61": [9.93, 6.2, 8.69], "O62": [3.72, 5.55, 4.26], "O65": [3.36, 4.73, 10.13], "O67": [9.83, 4.18, 3.19], "O68": [1.36, 7.78, 3.24], "O69": [10.71, 3.83, 10.22], "O71": [7.3, 6.36, 7.1], "O72": [7.02, 2.06, 0.16], "Ti73": [6.74, 1.74, 4.91], "Ti74": [9.67, 1.07, 8.88], "Ti76": [3.33, 6.91, -0.14], "Ti77": [0.98, 2.97, 0.92], "Ti78": [0.6, 7.31, 5.01], "Ti79": [9.29, 4.57, 4.99], "Ti81": [5.41, 11.52, 10.07], "Ti82": [0.8, 10.15, 6.83], "Ti86": [7.65, 7.68, 3.66], "Ti87": [5.88, 7.36, 7.88], "Ti89": [9.06, 2.21, 2.83], "Ti91": [1.56, 6.3, 2.2], "Ti92": [7.91, 9.85, 6.41], "Ti94": [3.23, 10.24, 0.11], "Ti95": [9.16, 6.86, 7.28], "Ti97": [0.97, 3.83, 3.77], "Ti98": [7.58, 3.72, -0.14], "Ti99": [10.22, 5.52, 10.33], "Ti100": [4.8, 8.23, 2.47], "Ti101": [7.45, -0.32, 2.13], "Ti102": [5.02, 2.27, 7.85], "Ti104": [6.66, 6.63, 0.08], "Ti105": [10.44, 1.59, 5.6], "B109": [8.75, 3.15, 7.71]}}]}